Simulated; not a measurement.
{"formula": "NiPd4Pt", "space_group": "C2/m", "property": "magnetocrystalline anisotropy and orbital moments", "method": {"name": "r²SCAN with spin–orbit coupling, in the projected form, by second variation, summed by tetrahedra", "program": "dft", "known_error": "On 20 ferromagnetic metals in our tests, given their measured structures and orders, it had the measured easy direction for 16 and the anisotropy constant within a factor of two for 10, but another order can reverse its sign. r²SCAN has no unique form for spins that can tilt. On 60 random magnets with small cells, in the DFT code but with smearing, older PAW data and coarser k-meshes, the spin–orbit part in its multicollinear form, which we trust less, differed from the projected form's by a median of 21%, and had the other sign for 6. In the projected form, second variation came within 10% of self-consistent runs for 56 of the 58 of those that had both."}, "notes": ["The anisotropy field is 2K/M, the magnetic hardness is √(K/μ₀M²), and the bound on the energy product is for a coercivity as large as that field.", "With so heavy an element, second variation can be a third off a self-consistent result.", "The anisotropy is for 0 K, and includes the dipolar energy. We haven't tested the orbital moments against measurements.", "An element's sites are numbered as they come in the structure.", "The remaining notes are on the crystal's structure and ground state.", "r²SCAN can give a metal moments that are too large, or that the real one lacks, and can choose the wrong order."], "values": {"anisotropy_constant_MJ_per_m3": 2.21, "anisotropy_energy_meV_per_magnetic_atom": 1.2, "easy_axis": "[203]", "hard_axis": "[−0.07 0 1]", "direction_is_clear_of_the_k_point_error": true, "anisotropy_field_T": 15, "magnetic_hardness_parameter": 4.64, "bound_on_the_energy_product_kJ_per_m3": 26, "spin_magnetisation_T": 0.36, "orbital_moments_μB": {"spins along [203]": {"Ni": 0.05, "Pd1": 0.027, "Pd2": 0.033, "Pt": 0.103}, "spins along b": {"Ni": 0.048, "Pd1": 0.022, "Pd2": 0.024, "Pt": 0.142}}}, "structure": {"cell": {"a": 14.082, "b": 2.753, "c": 4.733, "beta": 108.73}, "sites": [["Ni", "2a", 0, 0, 0], ["Pd", "4i", 0.1661, 0, 0.5014], ["Pd", "4i", 0.3392, 0, -0.002], ["Pt", "2d", 0, 0.5, 0.5]], "relaxed_in": "r²SCAN", "starting_structure": "a calculated one from the Alexandria database"}, "ground_state": {"method": "r²SCAN", "program": "dft", "energy_above_hull_meV_per_atom": 19, "magnetic_order": "ferromagnetic"}, "notes_on_the_results": {"notes": ["Spin–orbit coupling is added to the collinear state by second variation. In r²SCAN the spin moments within atomic spheres are Ni 1.28, Pd1 0.27, Pd2 0.34, Pt 0.30 μB. The magnetic atoms are taken to be those of Ni.", "The easiest direction is [203]. Spins along b cost 1.20 meV per magnetic atom more, and along [−0.07 0 1], the hardest, 2.07. The barrier between the first two is K = 2.21 MJ/m³, to within about 0.11 from the k-points and how they are summed.", "In meV per magnetic atom, the energy along b less that along [203] is made of +1.08 from spin–orbit coupling in second variation with smearing, +0.12 from removing the smearing and −0.01 from the dipolar fields between the atoms (without a sample's shape). Half the change in each element's spin–orbit energy is Ni −0.04, Pd +0.44, Pt +0.44. That splits what two elements cause together equally between them, and would add up to the first part if second order were exact.", "Orbital moments are means over a site's atoms, projected on orthogonalised (Löwdin) atomic orbitals, in second variation, and positive where parallel to the atom's spin.", "The dipolar part is summed over the spin density of the run without spin–orbit coupling. It leaves out each atom's field on itself, taking an atom to be all the points that lie nearest to it.", "In its projected form, r²SCAN sees the spin density only along the direction that is being tested, so a tilt of the spins away from that direction has no exchange field.", "The finest k-mesh has 16,200 points. The directions' energies are summed on it by tetrahedra, which have no smearing but converge more slowly with the k-mesh. The density, the spin and orbital moments and the elements' shares have a Gaussian smearing of 0.1 eV. The PAW data and the cutoff, of 627 eV, are the defaults of the DFT code."]}, "run_times": {"this_property": ["r²SCAN single point (6 atoms, 600 k-points, spin-polarised): 63 s on 4 vCPUs (Intel Xeon).", "NumPy and SciPy, dipolar sum over the spin density: 3 s on 4 vCPUs (Intel Xeon).", "r²SCAN single point with force-theorem magnetic anisotropy, continued from the converged state, 2 runs (6 atoms, 600 k-points, spin-polarised): 8.1 min (4,800-point k-mesh for the non-self-consistent bands) and 19 min (16,200-point k-mesh for the non-self-consistent bands) on 4 vCPUs (Intel Xeon).", "Together these used 1.9 vCPU-hours."]}}